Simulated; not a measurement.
{"material": "amorphous SiO₂/largely crystalline HfO₂ with an oxide layer of 75% Sr and 25% Sc", "family": "dipole layers between amorphous silica and largely crystalline hafnia", "design": {"dopant": "Sc", "codopant": "Sr", "share": 75}, "added_cations_1e14_per_cm2": {"Sc": 1.81, "Sr": 5.44}, "method": "Learned potentials made this structure. NEP89 quenched the two films, and PET-MAD relaxed them, and then, with every mass set to 25 u, melted the middle of the stack at 5000 K, held it at 3200 K for 4.5 ps, cooled it to 1400 K in 9 ps and then to 100 K, and relaxed it. r²SCAN at 500 eV (PAW, Γ point, dipole correction) then relaxed it for up to 12 steps, towards 0.12 eV/Å. Atoms tagged 0 stayed where the potentials put them, and those tagged 2 moved as one body. The undoped stacks' and crystalline oxides' values were calculated beforehand in the DFT code, with the same PAW files. A threshold shift is the vacuum step of a blank, which is the same stack with a layer of HfO₂, less this stack's.", "check_against_measurements": "This method missed its check: for six elements, differences between mean shifts were 0.32 V off, where 0.25 was allowed and predicting no change gives 0.44. That supports a large change's direction, and not its size. The other quantities are unchecked. Measured with Sc alone, in other stacks: −0.05 V for a whole film of its oxide, with fixed charge taken out (Adachi et al., ECS Transactions 11(4), 157, 2007). Measured with Sr alone, in other stacks: the most negative of five caps of unknown dose (Kirsch et al., Applied Physics Letters, 2008), whose shifts were 0.25 to 0.6 V in size (Sivasubramani et al., VLSI Symposium 2007).", "limits": "There is no silicon channel, gate metal or fixed charge, and the layer was put at the interface by hand. The potentials have no explicit long-range electrostatics. PET-MAD's energies favour large dipoles more than r²SCAN's do, so it probably exaggerates differences between layers. The slab's free faces can set its gap. The melt's height is fixed by an assumed volume for each oxide, which the added thickness mostly repeats.", "note": "This is one small glass. Its step scatters from glass to glass by 0.6 to 1.2 V, depending on the layer, so only the mean of many is a prediction. A state's shares are as the DFT code divides it among the atoms, and another division would give other shares.", "zero_of_the_shifts": "The blank only adds HfO₂ to HfO₂, which should shift nothing, yet its vacuum step lies 0.26 ± 0.05 V from that of the stack with no layer, for an unknown cause. So the zero of these shifts is unsure by about that much, and those from the blank were mostly more negative than the measured ones.", "threshold_shift_of_all_cells_V": {"mean": -0.955, "standard_error": 0.077, "cells": 127, "mean_from_the_stack_with_no_layer": -0.691}, "r2SCAN": {"vacuum_step_hafnia_less_silica_eV": -0.716, "slab_gap_eV": 3.907, "highest_filled_state_shares": {"Si": 0.0, "O": 0.94, "Hf": 0.02, "Sc": 0.02, "Sr": 0.02}, "lowest_empty_state_shares": {"Si": 0.06, "O": 0.56, "Hf": 0.19, "Sc": 0.02, "Sr": 0.17}, "threshold_shift_V": -0.978, "largest_force_left_eV_per_angstrom": 0.087, "dopants": {"Sc": {"effective_coordination_number": 4.88, "oxygen_bond_angstrom": 2.083, "share_of_its_oxygens_on_Si": 0.4, "share_of_its_oxygens_on_Hf": 0.6}, "Sr": {"effective_coordination_number": 4.76, "oxygen_bond_angstrom": 2.531, "share_of_its_oxygens_on_Si": 0.67, "share_of_its_oxygens_on_Hf": 0.33}}, "Si_O_Si_bridges": 41, "oxygens_on_one_Si": 14, "O_O_bonds": 0}, "structure_from_the_learned_potentials": {"cell_angstrom": [10.5, 10.5, 29.0], "elements": "Si O O O O O Si O O O O O Si Si O Si O O O Si O O O Si O Si Si Si O O Si Si O Si Si Si O O O Si Si O Si O O Si O O O O O Si O Si O O O O Si O Si O Si O O O O O O O O O O O O O O O Hf Hf O O O O O Hf Hf Hf Hf O O O O O O O Hf O Hf Hf O Hf O Hf Hf O O O O O Hf O O O O O O Hf O O O Hf O O Hf Hf O Hf O O Hf O Hf Hf O Hf O O O O O O Hf Hf Sc Sr O O O Sc O Sr Sr O O O Sr O Sr O Sr", "tags": "11011111001111111000010010000111011000100000100000101010101000101110011111122212122121211121221121222221222111211212211212111112221221221112221111111111111111111", "positions_angstrom": [[10.282, 2.57, 13.567], [1.408, 5.869, 12.88], [5.498, 1.942, 7.773], [10.355, 1.199, 12.597], [9.85, 5.976, 11.264], [3.286, 8.721, 9.652], [2.638, 7.197, 9.321], [9.396, 5.827, 13.943], [8.62, 5.064, 6.674], [3.021, 6.167, 7.98], [6.762, 0.922, 14.006], [7.621, 4.407, 11.282], [3.132, 10.204, 10.393], [8.355, 5.711, 10.699], [3.107, 7.807, 12.85], [0.39, 9.753, 16.73], [5.568, 8.187, 12.094], [2.45, 4.68, 5.77], [6.457, 4.384, 8.002], [3.416, 8.642, 6.234], [3.221, 0.674, 7.413], [8.402, 5.848, 9.101], [1.993, 8.897, 7.03], [6.089, 3.212, 6.951], [0.753, 2.828, 14.782], [8.752, 9.887, 7.296], [2.376, 6.126, 6.465], [6.188, 8.374, 7.785], [5.011, 3.895, 5.948], [1.545, 0.039, 10.605], [2.859, 6.273, 12.26], [0.937, 1.407, 11.306], [9.232, 0.253, 5.996], [6.779, 8.489, 10.984], [10.329, 5.415, 12.715], [0.744, 7.982, 7.557], [3.233, 3.182, 7.766], [9.786, 8.64, 7.468], [1.068, 7.556, 9.082], [7.53, 5.58, 7.789], [8.826, 3.444, 6.575], [0.48, 1.343, 7.613], [0.002, 1.269, 6.054], [3.533, 9.895, 5.204], [2.892, 6.307, 10.633], [3.462, 3.5, 6.167], [7.404, 2.807, 6.103], [4.726, 8.61, 7.168], [8.807, 0.345, 8.615], [3.287, 2.171, 5.26], [0.942, 9.04, 19.923], [3.953, 1.818, 8.315], [10.34, 3.789, 12.496], [2.821, 0.724, 5.807], [7.298, 2.084, 16.258], [9.991, 2.781, 5.647], [3.972, 5.327, 12.896], [9.069, 2.975, 8.117], [4.314, 8.939, 12.832], [6.768, 6.92, 7.367], [9.789, 1.638, 8.674], [0.836, 6.633, 6.627], [7.245, 2.324, 14.675], [7.237, 9.408, 7.122], [3.882, 1.053, 9.742], [10.251, 1.88, 10.192], [7.52, 7.04, 11.235], [3.229, 7.18, 5.553], [1.272, 0.677, 5.293], [7.599, 9.763, 11.474], [10.195, 9.968, 15.346], [6.234, 8.534, 9.422], [1.426, 6.68, 18.926], [9.222, 5.337, 20.127], [8.885, 1.874, 20.074], [10.071, 5.346, 23.747], [2.014, 5.352, 23.786], [7.582, 3.604, 21.978], [2.27, 1.82, 18.546], [0.866, 0.096, 23.367], [8.933, 6.734, 18.014], [10.108, 3.595, 21.789], [2.015, 8.845, 23.786], [6.483, 6.837, 18.049], [4.815, 5.358, 23.728], [10.03, 0.026, 19.548], [3.446, 8.85, 22.252], [10.2, 3.426, 19.689], [2.698, 5.248, 17.817], [3.733, 5.307, 19.948], [4.817, 1.857, 23.73], [1.816, 8.933, 16.704], [10.108, 7.098, 21.79], [4.856, 7.102, 21.769], [3.623, 1.911, 20.138], [7.07, 9.172, 16.147], [8.699, 5.353, 22.274], [1.58, 5.782, 16.348], [8.698, 1.853, 22.274], [0.866, 7.098, 23.368], [7.584, 7.105, 21.978], [6.107, 0.106, 23.361], [4.815, 8.855, 23.726], [2.412, 8.568, 18.636], [0.867, 3.597, 23.368], [2.328, 0.098, 21.968], [4.856, 3.601, 21.773], [6.172, 8.961, 19.314], [8.84, 3.614, 18.145], [6.295, 5.347, 20.151], [6.108, 3.604, 23.361], [1.193, 3.756, 18.356], [3.804, 8.743, 20.148], [7.255, 5.355, 23.791], [0.882, 1.721, 19.959], [2.33, 3.601, 21.971], [10.071, 8.854, 23.746], [7.723, 8.64, 17.902], [5.743, 0.708, 17.743], [2.017, 1.847, 23.786], [6.168, 1.881, 19.915], [6.108, 7.105, 23.358], [8.332, 0.133, 18.335], [3.779, 7.162, 17.996], [5.129, 7.092, 19.582], [7.631, 5.292, 18.69], [3.252, 0.02, 18.409], [3.447, 1.85, 22.254], [7.258, 1.857, 23.796], [7.58, 0.107, 21.98], [4.972, 3.611, 19.71], [7.255, 8.856, 23.792], [3.446, 5.352, 22.254], [4.979, 0.13, 19.544], [2.327, 7.1, 21.967], [8.698, 8.856, 22.272], [8.846, 8.807, 20.143], [4.082, 5.047, 16.185], [3.694, 3.293, 18.044], [4.855, 0.103, 21.773], [10.075, 1.847, 23.742], [10.106, 0.094, 21.787], [10.175, 7.297, 19.588], [7.433, 1.882, 18.318], [5.545, 0.222, 15.677], [10.11, 4.696, 16.074], [8.695, 2.587, 13.988], [6.28, 3.608, 14.476], [4.337, 1.806, 15.506], [5.112, 3.418, 16.368], [9.97, 8.905, 17.843], [3.156, 7.289, 15.381], [8.398, 9.465, 14.046], [0.673, 0.602, 17.708], [2.091, 2.336, 11.796], [3.859, 10.141, 11.848], [6.388, 5.522, 13.059], [6.275, 3.81, 18.071], [3.028, 3.149, 13.82], [4.602, 9.313, 14.362], [7.888, 1.754, 11.496]]}, "structure_after_r2SCAN": {"cell_angstrom": [10.5, 10.5, 29.0], "elements": "Si O O O O O Si O O O O O Si Si O Si O O O Si O O O Si O Si Si Si O O Si Si O Si Si Si O O O Si Si O Si O O Si O O O O O Si O Si O O O O Si O Si O Si O O O O O O O O O O O O O O O Hf Hf O O O O O Hf Hf Hf Hf O O O O O O O Hf O Hf Hf O Hf O Hf Hf O O O O O Hf O O O O O O Hf O O O Hf O O Hf Hf O Hf O O Hf O Hf Hf O Hf O O O O O O Hf Hf Sc Sr O O O Sc O Sr Sr O O O Sr O Sr O Sr", "tags": "11011111001111111000010010000111011000100000100000101010101000101110011111122212122121211121221121222221222111211212211212111112221221221112221111111111111111111", "positions_angstrom": [[10.357, 2.424, 13.633], [1.389, 5.826, 12.846], [5.498, 1.942, 7.773], [10.385, 1.141, 12.565], [9.862, 5.816, 11.214], [3.287, 8.688, 9.643], [2.63, 7.175, 9.316], [9.326, 5.91, 13.857], [8.62, 5.064, 6.674], [3.021, 6.167, 7.98], [6.927, 0.768, 13.738], [7.618, 4.283, 11.277], [3.136, 10.174, 10.38], [8.346, 5.585, 10.696], [3.031, 7.77, 12.734], [0.286, 9.373, 16.518], [5.529, 8.083, 12.012], [2.45, 4.68, 5.77], [6.457, 4.384, 8.002], [3.416, 8.642, 6.234], [3.221, 0.674, 7.413], [8.39, 5.81, 9.107], [1.993, 8.897, 7.03], [6.089, 3.212, 6.951], [0.911, 2.603, 14.788], [8.752, 9.887, 7.296], [2.376, 6.126, 6.465], [6.188, 8.374, 7.785], [5.011, 3.895, 5.948], [1.549, 0.006, 10.588], [2.833, 6.221, 12.206], [0.944, 1.381, 11.276], [9.232, 0.253, 5.996], [6.773, 8.349, 10.953], [10.311, 5.366, 12.71], [0.744, 7.982, 7.557], [3.233, 3.182, 7.766], [9.786, 8.64, 7.468], [1.063, 7.547, 9.078], [7.53, 5.58, 7.789], [8.826, 3.444, 6.575], [0.48, 1.343, 7.613], [0.002, 1.269, 6.054], [3.533, 9.895, 5.204], [2.877, 6.224, 10.583], [3.462, 3.5, 6.167], [7.404, 2.807, 6.103], [4.726, 8.61, 7.168], [8.807, 0.345, 8.615], [3.287, 2.171, 5.26], [0.789, 8.618, 19.716], [3.953, 1.818, 8.315], [10.337, 3.735, 12.666], [2.821, 0.724, 5.807], [7.12, 1.602, 16.124], [9.991, 2.781, 5.647], [3.958, 5.32, 12.892], [9.069, 2.975, 8.117], [4.284, 8.834, 12.762], [6.768, 6.92, 7.367], [9.789, 1.638, 8.674], [0.836, 6.633, 6.627], [7.308, 2.084, 14.606], [7.237, 9.408, 7.122], [3.889, 1.026, 9.73], [10.254, 1.861, 10.186], [7.499, 6.902, 11.25], [3.229, 7.18, 5.553], [1.272, 0.677, 5.293], [7.66, 9.576, 11.423], [10.173, 9.661, 15.107], [6.22, 8.47, 9.41], [1.297, 6.264, 18.754], [9.075, 4.914, 19.939], [8.741, 1.468, 19.881], [9.92, 4.921, 23.549], [1.863, 4.927, 23.588], [7.431, 3.179, 21.78], [2.126, 1.416, 18.352], [0.715, -0.329, 23.169], [8.827, 6.29, 17.812], [9.957, 3.171, 21.592], [1.864, 8.42, 23.588], [6.363, 6.42, 17.857], [4.664, 4.933, 23.53], [9.899, -0.389, 19.351], [3.295, 8.426, 22.054], [10.064, 3.014, 19.495], [2.573, 4.847, 17.628], [3.589, 4.884, 19.741], [4.666, 1.432, 23.532], [1.706, 8.547, 16.518], [9.957, 6.673, 21.592], [4.706, 6.678, 21.572], [3.466, 1.51, 19.94], [7.054, 8.763, 15.943], [8.548, 4.929, 22.076], [1.493, 5.47, 16.17], [8.547, 1.429, 22.076], [0.715, 6.674, 23.171], [7.433, 6.681, 21.781], [5.956, -0.319, 23.164], [4.665, 8.43, 23.528], [2.268, 8.159, 18.445], [0.716, 3.172, 23.171], [2.177, -0.327, 21.77], [4.705, 3.176, 21.576], [6.028, 8.543, 19.119], [8.71, 3.199, 17.951], [6.148, 4.942, 19.971], [5.957, 3.18, 23.163], [1.069, 3.382, 18.195], [3.66, 8.326, 19.953], [7.105, 4.93, 23.593], [0.733, 1.311, 19.76], [2.179, 3.176, 21.774], [9.92, 8.429, 23.548], [7.62, 8.217, 17.718], [5.604, 0.286, 17.581], [1.866, 1.422, 23.588], [6.016, 1.454, 19.756], [5.957, 6.68, 23.161], [8.189, -0.289, 18.168], [3.652, 6.761, 17.808], [4.998, 6.69, 19.39], [7.489, 4.878, 18.523], [3.101, -0.382, 18.234], [3.296, 1.425, 22.056], [7.107, 1.432, 23.598], [7.429, -0.318, 21.782], [4.816, 3.185, 19.525], [7.104, 8.432, 23.594], [3.295, 4.928, 22.056], [4.825, -0.298, 19.361], [2.176, 6.676, 21.769], [8.547, 8.431, 22.075], [8.713, 8.37, 19.92], [3.976, 4.661, 15.99], [3.571, 2.87, 17.828], [4.704, -0.321, 21.575], [9.924, 1.422, 23.545], [9.955, -0.331, 21.589], [10.046, 6.862, 19.414], [7.306, 1.463, 18.197], [5.6, -0.027, 15.53], [9.968, 4.507, 15.969], [8.839, 2.474, 14.244], [6.397, 3.419, 14.467], [4.373, 1.51, 15.229], [5.042, 3.06, 16.217], [9.833, 8.504, 17.582], [3.122, 6.952, 15.241], [8.412, 8.949, 13.882], [0.537, 0.2, 17.523], [2.084, 2.357, 11.692], [3.876, 10.096, 11.827], [6.399, 5.381, 13.087], [6.159, 3.379, 17.93], [3.051, 3.069, 13.747], [4.614, 9.1, 14.295], [7.904, 1.487, 11.512]]}, "run_times": ["melt and quench of 2 cells with the learned potential PET-MAD, 64 runs (161 atoms): 1,983 to 5,101 s each on 4 vCPUs (AMD EPYC, Intel Xeon).", "r²SCAN relaxation, 127 runs (161 atoms): 94 to 748 s each on 16 vCPUs (AMD EPYC, Intel Xeon).", "HSE06 single point, 4 runs (161 atoms): 388 to 964 s each on 16 vCPUs (AMD EPYC, Intel Xeon)."]}